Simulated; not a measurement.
{"formula": "MgHgSe2", "space_group": "Cm", "property": "relaxed structure and formation energy", "method": {"name": "r²SCAN+rVV10", "program": "dft", "known_error": "On compounds with a large volume per atom in our tests, it missed measured formation enthalpies by 0.06 eV per atom and volumes by 1.7% on average. Its competing phases and elements may have used any of our builds. Put on one zero, their energies agreed within 0.13 meV per atom in nine of ten, but about one magnetic run in fifty ended in another state."}, "notes": ["A learned potential took the relaxation's first steps, and DFT finished it. No distortion of lower symmetry was looked for, except any that an order of spins or orbitals brings, so the crystal may be unstable against one.", "The values with spin–orbit coupling rest on a further run, with no atom moved. All the others leave it out.", "The hull is built from a list of measured and predicted phases of these elements, in the same method. Most of those were relaxed by a learned potential and then loosely by DFT, which in a few left the potential's cell as it was.", "A label such as Mg1 counts that element's sites, in the structure's order.", "The formation energy is relative to hcp Mg, solid Hg and trigonal Se.", "Without spin–orbit coupling, a narrow gap in r²SCAN+rVV10 of a compound of Sb, Te, Hg or Tl can be too wide as well as too narrow."], "caution": "Some of these results are doubtful; see the notes after them.", "values": {"formation_energy_eV_per_atom": -0.828, "energy_above_hull_meV_per_atom": 35, "cohesive_energy_eV_per_atom": 2.82, "band_gap_eV": 1.03, "gap_is_direct": true, "least_direct_gap_eV": 1.03, "density_g_per_cm3": 5.79, "volume_Å3_per_atom": 27.43, "magnetic_order": "none", "formation_energy_with_spin_orbit_eV_per_atom": -0.833, "band_gap_with_spin_orbit_eV": 0.96, "least_direct_gap_with_spin_orbit_eV": 0.96, "dimensions_of_bonding": 3, "is_polar": true, "nearest_neighbours_Å": {"Mg–Se": 2.56, "Hg–Se": 2.66}, "neighbours": {"Mg1 and Mg2": "4 Se at 2.56 to 2.57 Å [MgSe₄ tetrahedron, angles 107 to 114°]", "Hg1 and Hg2": "4 Se at 2.66 to 2.67 Å [HgSe₄ tetrahedron]", "Se1 and Se3": "2 Mg at 2.56 to 2.57 Å and 2 Hg at 2.66 to 2.67 Å", "Se2": "1 Mg at 2.56 Å and 3 Hg at 2.66 Å", "Se4": "3 Mg (1 at 2.56 and 2 at 2.57 Å) and 1 Hg at 2.66 Å"}, "lowest_mixture_of_other_formulas": [{"formula": "HgSe", "space_group": "P3_221", "share_of_atoms": 0.5, "formation_energy_eV_per_atom": -0.254, "structure_is_from": "the Materials Project"}, {"formula": "MgSe", "space_group": "Fm-3m", "share_of_atoms": 0.5, "formation_energy_eV_per_atom": -1.473, "structure_is_from": "the Materials Project"}], "energy_above_that_mixture_meV_per_atom": 35}, "structure": {"cell": {"a": 14.17, "b": 4.289, "c": 7.339, "beta": 100.29}, "sites": [["Mg", "2a", 0, 0, 0], ["Mg", "2a", 0.2525, 0, 0.7483], ["Hg", "2a", 0.5027, 0, 0.5032], ["Hg", "2a", 0.75, 0, 0.2372], ["Se", "2a", 0.0693, 0, 0.7], ["Se", "2a", 0.3118, 0, 0.4379], ["Se", "2a", 0.5585, 0, 0.1754], ["Se", "2a", 0.8164, 0, 0.9197]], "relaxed_in": "r²SCAN+rVV10", "before_relaxation": {"source": "a calculated one from the Alexandria database", "space_group": "Cm", "cell": {"a": 14.391, "b": 4.351, "c": 7.455, "beta": 100.23}, "sites": [["Mg", "2a", 0, 0, 0], ["Mg", "2a", 0.2528, 0, 0.7498], ["Hg", "2a", 0.503, 0, 0.504], ["Hg", "2a", 0.7497, 0, 0.2386], ["Se", "2a", 0.07, 0, 0.7016], ["Se", "2a", 0.312, 0, 0.4402], ["Se", "2a", 0.5581, 0, 0.175], ["Se", "2a", 0.8167, 0, 0.921]]}}, "notes_on_the_results": {"notes": ["Through its 4 Se, each Mg shares corners with 5 Mg (Mg–Se–Mg 112 to 115°) and 7 Hg. Through its 4 Se, each Hg shares corners with 7 Mg and 5 Hg (Hg–Se–Hg 107 to 109°).", "The HgSe in the mixture lies 24 meV per atom below its usual form, which is in space group F-43m (COD 9000047).", "Another structure of this formula, one from Alexandria in space group Pmn2_1, lies 1 meV per atom below the crystal, which counts as a tie, and has nearly the same volume.", "No moments survive from a start with parallel spins.", "The band gap is direct, at Γ."]}, "run_times": {"relaxation_and_ground_state": ["The learned potential PET-MAD, first guess at the structure, which DFT may not use (8 atoms): 15 s on 4 vCPUs (AMD EPYC).", "r²SCAN+rVV10 single point, 3 runs (8 atoms): from 15 s (36 k-points) to 43 s (200 k-points) on 4 vCPUs (AMD EPYC), summing to 86 s.", "r²SCAN+rVV10 relaxation (8 atoms, 80 k-points, 5 steps): 12 s on 16 vCPUs (AMD EPYC).", "r²SCAN+rVV10 single point with band energies (8 atoms, 48 k-points, bands at 97 k-points): 11 s on 16 vCPUs (AMD EPYC).", "r²SCAN+rVV10 single point with band energies (8 atoms, 48 k-points, bands at 5 k-points): 19 s on 4 vCPUs (AMD EPYC).", "r²SCAN+rVV10+SOC single point with band energies (8 atoms, 36 k-points, bands at 10 k-points): 14 s on 16 vCPUs (AMD EPYC).", "Together these used 18 vCPU-minutes."]}}